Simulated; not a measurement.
{"material": "amorphous Zr₀.₈Hf₀.₂O₂ on Si", "family": "amorphous insulators on silicon, germanium and other cubic channels", "design": {"channel": "Si", "host": "Zr", "guest": "Hf", "share": 0.2, "nitrogen": 0}, "what": "one cell of amorphous Zr₀.₈Hf₀.₂O₂", "formula": "Hf7Zr28O70", "method": "Quenched from the melt with the learned potential PET-MAD, which also gave the vibrations, and relaxed with its cell in r²SCAN (our DFT code). The gap with vibrations is from one snapshot, so its difference from the gap at rest is noisy. A gap is at Γ. It passes over one filled level for every 20 anions, and up to as many empty ones that are spread over fewer than ten atoms. The optical permittivity is from r²SCAN in VASP.", "check_against_measurements": {"summary": "This method failed its check, against internal photoemission from one group on 12 channels and photoemission from seven groups on silicon. Between channels, a change in the insulator's conduction edge over the channel's valence edge was 0.68 eV off (root mean square), where 0.5 was allowed and predicting no change gives 0.70. A change of insulator was 0.69 eV off for electrons, against 0.64, and 0.87 for holes, against 0.92. Without silica, both were about twice as far off as predicting no change. Against internal photoemission, the conduction edges of insulators other than silica lay 0.5 eV too low on silicon, on average, and 0.5 eV too high on germanium. Barriers for holes were 0.7 eV too high on average, and Al₂O₃'s and HfO₂'s on silicon 0.9 to 2.3 eV too high. Nine of the alloy channels weren't compared, SiGe among them. The channel's gap, which the barrier for electrons subtracts, is unchecked, as are the density, the permittivity and the bonds.", "properties": {}}, "caveats": ["By our own rule, a cell is partly crystallised if its cations' strongest Bragg peak is over half a perfect crystal's. Glassy ones have 0.15 to 0.4 of it, and some lie between.", "The hybrid's gaps of these glasses can miss those of real films by about 2 eV either way. Silica's is 9.9 eV against a measured 8.9 (Afanas'ev and Stesmans, 2000)."], "quench_ps": 14.1, "partly_crystallised": false, "density_g_cm3": 6.106, "optical_permittivity_zz": 4.471, "gap_ev": {"r2scan": 4.142, "hse06": 5.205, "dielectric_dependent_pbe0": 5.722, "dielectric_dependent_pbe0_with_vibrations": 5.58}, "cations": {"Hf": {"anions_around": 6.571, "median_bond_angstrom": 2.121}, "Zr": {"anions_around": 6.821, "median_bond_angstrom": 2.139}}, "largest_force_left_ev_angstrom": 0.039, "structure_from_learned_potential": {"lattice_angstrom": [[11.143, 0.0, 0.0], [0.0, 11.143, 0.0], [0.0, 0.0, 11.143]], "sites_fractional": [["O", 0.8216, 0.1848, 0.6283], ["Hf", 0.8849, 0.1241, 0.4754], ["Zr", 0.4344, 0.5747, 0.9788], ["O", 0.3033, 0.104, 0.5174], ["Zr", 0.3134, 0.7638, 0.5203], ["Zr", 0.9731, 0.1701, 0.7454], ["O", 0.1836, 0.9939, 0.9607], ["O", 0.7389, 0.5855, 0.2344], ["O", 0.4479, 0.0089, 0.3214], ["O", 0.1803, 0.6606, 0.3637], ["O", 0.447, 0.4104, 0.4806], ["O", 0.4435, 0.6699, 0.6624], ["O", 0.3179, 0.3196, 0.6568], ["Zr", 0.5426, 0.8481, 0.0284], ["O", 0.6707, 0.2657, 0.0889], ["Zr", 0.5314, 0.8128, 0.7266], ["Hf", 0.1456, 0.5828, 0.8679], ["Zr", 0.0803, 0.3668, 0.2873], ["Hf", 0.3561, 0.0532, 0.9545], ["Zr", 0.596, 0.6931, 0.301], ["O", 0.8348, 0.7261, 0.0407], ["O", 0.0753, 0.1968, 0.912], ["O", 0.7155, 0.3582, 0.2965], ["O", 0.8694, 0.2972, 0.83], ["O", 0.0974, 0.5497, 0.699], ["Zr", 0.6267, 0.4361, 0.1435], ["Zr", 0.3292, 0.2884, 0.1542], ["O", 0.1602, 0.9308, 0.1942], ["O", 0.1381, 0.4055, 0.4621], ["Zr", 0.7869, 0.8006, 0.5216], ["O", 0.5269, 0.0433, 0.0357], ["O", 0.4725, 0.9568, 0.8236], ["O", 0.4201, 0.9005, 0.5988], ["O", 0.1482, 0.4169, 0.9396], ["O", 0.7569, 0.4947, 0.7672], ["Zr", 0.9097, 0.8571, 0.877], ["O", 0.0421, 0.1318, 0.5598], ["Zr", 0.0927, 0.5827, 0.5116], ["Zr", 0.3617, 0.5246, 0.3625], ["O", 0.1208, 0.2633, 0.1352], ["O", 0.0752, 0.7593, 0.888], ["O", 0.365, 0.875, 0.0319], ["O", 0.1895, 0.2079, 0.349], ["Zr", 0.6772, 0.1181, 0.977], ["Zr", 0.0772, 0.0935, 0.0822], ["O", 0.532, 0.5159, 0.2893], ["O", 0.6873, 0.8489, 0.6583], ["O", 0.7093, 0.1385, 0.3828], ["O", 0.4673, 0.2667, 0.2712], ["Zr", 0.2448, 0.2998, 0.8285], ["O", 0.706, 0.6369, 0.4575], ["O", 0.5425, 0.1726, 0.5611], ["O", 0.9812, 0.926, 0.0348], ["O", 0.271, 0.6663, 0.9769], ["O", 0.9299, 0.6931, 0.5625], ["Zr", 0.9109, 0.5691, 0.7057], ["O", 0.9645, 0.5362, 0.3447], ["Zr", 0.9144, 0.6074, 0.1675], ["Zr", 0.9772, 0.3565, 0.9803], ["O", 0.9609, 0.5371, 0.8925], ["O", 0.2911, 0.1044, 0.1442], ["O", 0.5478, 0.4005, 0.7246], ["Zr", 0.7565, 0.5937, 0.9242], ["O", 0.2537, 0.433, 0.2476], ["O", 0.8991, 0.2006, 0.0599], ["O", 0.4344, 0.436, 0.0876], ["O", 0.6402, 0.1829, 0.8211], ["O", 0.3478, 0.2416, 0.9736], ["O", 0.1049, 0.2894, 0.7061], ["O", 0.5026, 0.6857, 0.1161], ["Hf", 0.1797, 0.8225, 0.0294], ["Zr", 0.7063, 0.3188, 0.7142], ["Zr", 0.8404, 0.9075, 0.1482], ["O", 0.6054, 0.5077, 0.9689], ["O", 0.8317, 0.7154, 0.7952], ["O", 0.6954, 0.3723, 0.5277], ["O", 0.9417, 0.049, 0.229], ["O", 0.8672, 0.9503, 0.4691], ["O", 0.4259, 0.7003, 0.376], ["O", 0.9297, 0.2644, 0.3512], ["O", 0.5686, 0.7253, 0.8918], ["O", 0.7475, 0.9391, 0.9674], ["O", 0.0825, 0.7121, 0.1452], ["Zr", 0.2748, 0.0441, 0.3251], ["Hf", 0.4117, 0.481, 0.6559], ["Hf", 0.57, 0.2866, 0.4253], ["Zr", 0.1875, 0.2467, 0.541], ["O", 0.6393, 0.848, 0.4121], ["O", 0.2915, 0.5661, 0.5299], ["O", 0.9037, 0.7855, 0.277], ["O", 0.8093, 0.473, 0.0543], ["O", 0.308, 0.1222, 0.7849], ["O", 0.0105, 0.4553, 0.1398], ["Zr", 0.0899, 0.8047, 0.3055], ["Hf", 0.6168, 0.9929, 0.3156], ["O", 0.2207, 0.8941, 0.4101], ["O", 0.9128, 0.4631, 0.5612], ["Zr", 0.808, 0.2083, 0.2171], ["O", 0.6451, 0.8484, 0.1889], ["Zr", 0.7965, 0.485, 0.4203], ["Zr", 0.4209, 0.0772, 0.6492], ["O", 0.7216, 0.0524, 0.1722], ["O", 0.3266, 0.4939, 0.8247], ["O", 0.1581, 0.7436, 0.5867], ["O", 0.9418, 0.9952, 0.7789]]}, "structure_after_r2scan": {"lattice_angstrom": [[10.966, 0.281, -0.234], [0.281, 10.917, -0.321], [-0.234, -0.321, 11.206]], "sites_fractional": [["O", 0.8349, 0.1815, 0.6008], ["Hf", 0.9079, 0.1187, 0.4455], ["Zr", 0.408, 0.5507, 0.0016], ["O", 0.3404, 0.117, 0.5081], ["Zr", 0.3186, 0.7861, 0.544], ["Zr", 0.9825, 0.1661, 0.7275], ["O", 0.1659, 0.9903, 0.9689], ["O", 0.7253, 0.5912, 0.2336], ["O", 0.4392, 0.9314, 0.2847], ["O", 0.145, 0.6843, 0.3744], ["O", 0.4328, 0.3978, 0.4822], ["O", 0.466, 0.6783, 0.6663], ["O", 0.3392, 0.3004, 0.6729], ["Zr", 0.5271, 0.831, 0.0282], ["O", 0.6664, 0.2595, 0.0728], ["Zr", 0.566, 0.8185, 0.7341], ["Hf", 0.1376, 0.5778, 0.873], ["Zr", 0.0802, 0.3755, 0.2885], ["Hf", 0.341, 0.0358, 0.9605], ["Zr", 0.5808, 0.719, 0.3053], ["O", 0.8232, 0.7209, 0.0409], ["O", 0.0839, 0.203, 0.8934], ["O", 0.7133, 0.3556, 0.2893], ["O", 0.8582, 0.2722, 0.8233], ["O", 0.0946, 0.5588, 0.6997], ["Zr", 0.6314, 0.4436, 0.1403], ["Zr", 0.3277, 0.2718, 0.1629], ["O", 0.1595, 0.9353, 0.2096], ["O", 0.1442, 0.4183, 0.4643], ["Zr", 0.7943, 0.8238, 0.4993], ["O", 0.5124, 0.0303, 0.0729], ["O", 0.5018, 0.9519, 0.8672], ["O", 0.4376, 0.9203, 0.6306], ["O", 0.1641, 0.4137, 0.946], ["O", 0.7588, 0.4832, 0.7612], ["Zr", 0.9041, 0.8692, 0.8583], ["O", 0.0639, 0.1367, 0.5389], ["Zr", 0.091, 0.6043, 0.5208], ["Zr", 0.3657, 0.5315, 0.372], ["O", 0.1331, 0.2684, 0.1283], ["O", 0.0656, 0.7556, 0.8923], ["O", 0.3458, 0.8523, 0.0127], ["O", 0.1975, 0.21, 0.341], ["Zr", 0.6374, 0.0979, 0.9604], ["Zr", 0.0799, 0.0884, 0.1059], ["O", 0.5353, 0.5136, 0.3077], ["O", 0.7047, 0.8722, 0.6465], ["O", 0.7169, 0.1354, 0.3633], ["O", 0.4732, 0.1904, 0.2854], ["Zr", 0.2433, 0.2829, 0.831], ["O", 0.6983, 0.6634, 0.4538], ["O", 0.5761, 0.1896, 0.5681], ["O", 0.9692, 0.9346, 0.0295], ["O", 0.2422, 0.6459, 0.0194], ["O", 0.926, 0.7022, 0.5686], ["Zr", 0.9033, 0.568, 0.7018], ["O", 0.95, 0.5284, 0.3412], ["Zr", 0.9054, 0.6089, 0.1756], ["Zr", 0.9879, 0.3535, 0.9812], ["O", 0.961, 0.5229, 0.8856], ["O", 0.286, 0.0904, 0.144], ["O", 0.5524, 0.4082, 0.7223], ["Zr", 0.7433, 0.5867, 0.9173], ["O", 0.2612, 0.4304, 0.2563], ["O", 0.9221, 0.2071, 0.0717], ["O", 0.4392, 0.4146, 0.1065], ["O", 0.6006, 0.1684, 0.7984], ["O", 0.3512, 0.227, 0.9834], ["O", 0.1113, 0.296, 0.6959], ["O", 0.4895, 0.6753, 0.1237], ["Hf", 0.1582, 0.8186, 0.0441], ["Zr", 0.703, 0.2999, 0.7013], ["Zr", 0.8393, 0.886, 0.1432], ["O", 0.5889, 0.5067, 0.9697], ["O", 0.8156, 0.7136, 0.7967], ["O", 0.6937, 0.3872, 0.524], ["O", 0.9435, 0.0365, 0.248], ["O", 0.9324, 0.9371, 0.4616], ["O", 0.419, 0.7121, 0.3911], ["O", 0.939, 0.2647, 0.3355], ["O", 0.5899, 0.7214, 0.8922], ["O", 0.7459, 0.9483, 0.9306], ["O", 0.0398, 0.7464, 0.1599], ["Zr", 0.2949, 0.0346, 0.3302], ["Hf", 0.4109, 0.4909, 0.6636], ["Hf", 0.579, 0.2854, 0.4251], ["Zr", 0.2018, 0.255, 0.5339], ["O", 0.6506, 0.889, 0.3901], ["O", 0.2955, 0.585, 0.5357], ["O", 0.8727, 0.7848, 0.2934], ["O", 0.8089, 0.4697, 0.0523], ["O", 0.3118, 0.1017, 0.7894], ["O", 0.0257, 0.4692, 0.1359], ["Zr", 0.0636, 0.8437, 0.333], ["Hf", 0.5913, 0.0177, 0.2663], ["O", 0.2208, 0.9116, 0.429], ["O", 0.9089, 0.4685, 0.5513], ["Zr", 0.8054, 0.2047, 0.2031], ["O", 0.6461, 0.8442, 0.1729], ["Zr", 0.7829, 0.4958, 0.4155], ["Zr", 0.4464, 0.1103, 0.6623], ["O", 0.7284, 0.0465, 0.1437], ["O", 0.3262, 0.5115, 0.8266], ["O", 0.1667, 0.765, 0.6104], ["O", 0.956, 0.9907, 0.7572]]}, "run_times": ["r²SCAN and HSE06 on the channel's crystal in our DFT code (8 atoms): 26 s on 16 vCPUs (Intel Xeon).", "melt, quench and vibrations of the glass with PET-MAD, 6 runs (105 atoms): 776 to 2,480 s each on 4 vCPUs (AMD EPYC, Intel Xeon).", "r²SCAN relaxation of the glass in our DFT code, 6 runs (105 atoms): 126 to 591 s each on 16 vCPUs (AMD EPYC, Intel Xeon).", "levels of the glass in our DFT code, once with HSE06 and twice with dielectric-dependent PBE0, 6 runs (105 atoms): 230 to 538 s each on 16 vCPUs (AMD EPYC, Intel Xeon).", "melt and quench of the insulator on the channel with PET-MAD, 10 runs (209 atoms): 1,009 to 3,048 s each on 16 vCPUs (AMD EPYC).", "r²SCAN relaxation of the stack in our DFT code, 10 runs (209 atoms): 122 to 432 s each on 16 vCPUs (AMD EPYC, Intel Xeon)."]}